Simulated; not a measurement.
{"material": "amorphous Al₀.₆Hf₀.₄O₁.₇ on GaN", "family": "amorphous insulators on GaN and silicon carbide", "design": {"channel": "GaN", "host": "Al", "guest": "Hf", "share": 0.4, "nitrogen": 0}, "what": "one periodic stack of amorphous Al₀.₆Hf₀.₄O₁.₇ and GaN(0001), with two interfaces", "formula": "Al26Ga120Hf17H18N120O82", "method": "Quenched from the melt with the learned potential PET-MAD, and partly relaxed in r²SCAN with the channel's inner planes held. The barriers use this stack's line-up, HSE06 edges for the channel, and dielectric-dependent PBE0 edges for the vibrating glass. The channel is two mirrored halves, whose backs are capped with hydrogen and face each other across a gap.", "check_against_measurements": {"summary": "Barriers for holes were compared with 18 photoemission values from three groups, mostly of simple oxides on GaN. A change of insulator within one group's values was 0.63 eV off, against 1.03 eV for predicting no change, but among the metal oxides alone it was hardly better than predicting no change. Barriers for electrons failed the same check (1.6 eV off, no better than no change), and oxynitrides, the interface's own dipole and the other properties are unchecked.", "properties": {"barrier for holes": {"bar": "missed, with an error in a change of 0.63 eV, where 0.5 was allowed and predicting no change gives 1.03", "least_change_taken_as_resolved": "0.65 eV"}}, "failed": {"barrier for electrons": "an error in a change of 1.63 eV, against a bar of 0.50 and 1.60 for predicting no change"}}, "known_limit": "Against 12 measured cases on GaN and SiC, ten of this method's conduction edges were within about 0.8 eV, as often high as low. MgO's was about 3 eV too low, and that of an oxide of Al and Ti 1.5 eV too high. So a change in the barrier for electrons between insulators was no better than predicting none.", "caveats": ["By our own rule, a cell is partly crystallised if its cations' strongest Bragg peak is over half a perfect crystal's. Glassy ones have 0.15 to 0.4 of it, and some lie between.", "The hybrid's gaps of these glasses can miss those of real films by about 2 eV either way. Silica's is 9.9 eV against a measured 8.9 (Afanas'ev and Stesmans, 2000), and MgO's barriers on GaN are 2.3 eV for holes and 0.1 for electrons, against a measured 1.2 and 2.8 (Supardan and colleagues, 2019)."], "against_photoemission": "This very pair wasn't compared. In the check's Al₂O₃ on GaN, the insulator's conduction edge over the channel's valence edge is 0.13 eV above the median of 3 series of measurements (whose values span 0.8 eV), and the barrier for holes is within 0.1 eV of the median of 2 series of measurements (whose values span 0.8 eV). In the check's Al₀.₆₄Ti₀.₃₆O₁.₆₈ on GaN, the insulator's conduction edge over the channel's valence edge is 1.55 eV above one group's measured value, and the barrier for holes is 0.66 eV above one group's measured value. This design may miss by another amount.", "quench_ps": 14.1, "partly_crystallised": false, "strongest_bragg_peak_of_the_cations": 0.321, "barriers_ev": {"electrons": 2.018, "holes": 1.639}, "r2scan_gap_at_one_k_point_ev": 2.073, "largest_force_left_ev_angstrom": 0.629, "structure_from_learned_potential": {"lattice_angstrom": [[9.567, 5.524, 0.0], [-9.567, 5.524, 0.0], [0.0, 0.0, 46.075]], "sites_fractional": [["Ga", 0.9996, 0.4982, 0.6105], ["Ga", 0.1685, 0.8342, 0.6072], ["Ga", 0.9964, 0.9951, 0.6086], ["Ga", 0.1611, 0.3266, 0.6094], ["Ga", 0.3334, 0.6598, 0.6103], ["Ga", 0.3312, 0.1617, 0.6073], ["Ga", 0.4989, 0.4914, 0.6082], ["Ga", 0.662, 0.8239, 0.6107], ["Ga", 0.4957, 0.9929, 0.605], ["Ga", 0.6649, 0.3272, 0.6071], ["Ga", 0.8334, 0.6614, 0.6083], ["Ga", 0.8271, 0.1582, 0.6097], ["N", 0.1674, 0.6644, 0.596], ["N", 0.3314, 0.9971, 0.5926], ["N", 0.1628, 0.1618, 0.5953], ["N", 0.3306, 0.4917, 0.5954], ["N", 0.4978, 0.8247, 0.595], ["N", 0.4988, 0.3272, 0.5936], ["N", 0.6663, 0.6612, 0.5955], ["N", 0.8285, 0.9924, 0.5958], ["N", 0.6657, 0.1613, 0.5939], ["N", 0.8331, 0.4952, 0.5953], ["N", 0.9983, 0.8303, 0.5945], ["N", 0.994, 0.3286, 0.5959], ["Ga", 0.167, 0.6661, 0.5531], ["Ga", 0.3329, 1.0, 0.5513], ["Ga", 0.1661, 0.1663, 0.5527], ["Ga", 0.3329, 0.4988, 0.5529], ["Ga", 0.4998, 0.8311, 0.5526], ["Ga", 0.5, 0.3328, 0.5519], ["Ga", 0.6668, 0.6663, 0.5529], ["Ga", 0.8323, 0.9989, 0.5531], ["Ga", 0.6673, 0.1665, 0.552], ["Ga", 0.8339, 0.4996, 0.5527], ["Ga", 0.9998, 0.8333, 0.5523], ["Ga", 0.9989, 0.3328, 0.5532], ["N", 0.0, 0.5, 0.5387], ["N", 0.1667, 0.8333, 0.5387], ["N", 0.0, 0.0, 0.5387], ["N", 0.1667, 0.3333, 0.5387], ["N", 0.3333, 0.6667, 0.5387], ["N", 0.3333, 0.1667, 0.5387], ["N", 0.5, 0.5, 0.5387], ["N", 0.6667, 0.8333, 0.5387], ["N", 0.5, 0.0, 0.5387], ["N", 0.6667, 0.3333, 0.5387], ["N", 0.8333, 0.6667, 0.5387], ["N", 0.8333, 0.1667, 0.5387], ["Ga", 0.0, 0.5, 0.4962], ["Ga", 0.1667, 0.8333, 0.4962], ["Ga", 0.0, 0.0, 0.4962], ["Ga", 0.1667, 0.3333, 0.4962], ["Ga", 0.3333, 0.6667, 0.4962], ["Ga", 0.3333, 0.1667, 0.4962], ["Ga", 0.5, 0.5, 0.4962], ["Ga", 0.6667, 0.8333, 0.4962], ["Ga", 0.5, 0.0, 0.4962], ["Ga", 0.6667, 0.3333, 0.4962], ["Ga", 0.8333, 0.6667, 0.4962], ["Ga", 0.8333, 0.1667, 0.4962], ["N", 0.1667, 0.6667, 0.4823], ["N", 0.3333, 1.0, 0.4823], ["N", 0.1667, 0.1667, 0.4823], ["N", 0.3333, 0.5, 0.4823], ["N", 0.5, 0.8333, 0.4823], ["N", 0.5, 0.3333, 0.4823], ["N", 0.6667, 0.6667, 0.4823], ["N", 0.8333, 1.0, 0.4823], ["N", 0.6667, 0.1667, 0.4823], ["N", 0.8333, 0.5, 0.4823], ["N", 0.0, 0.8333, 0.4823], ["N", 1.0, 0.3333, 0.4823], ["Ga", 0.1667, 0.6667, 0.4399], ["Ga", 0.3333, 1.0, 0.4399], ["Ga", 0.1667, 0.1667, 0.4399], ["Ga", 0.3333, 0.5, 0.4399], ["Ga", 0.5, 0.8333, 0.4399], ["Ga", 0.5, 0.3333, 0.4399], ["Ga", 0.6667, 0.6667, 0.4399], ["Ga", 0.8333, 1.0, 0.4399], ["Ga", 0.6667, 0.1667, 0.4399], ["Ga", 0.8333, 0.5, 0.4399], ["Ga", 0.0, 0.8333, 0.4399], ["Ga", 1.0, 0.3333, 0.4399], ["N", 0.0, 0.5, 0.426], ["N", 0.1667, 0.8333, 0.426], ["N", 0.0, 0.0, 0.426], ["N", 0.1667, 0.3333, 0.426], ["N", 0.3333, 0.6667, 0.426], ["N", 0.3333, 0.1667, 0.426], ["N", 0.5, 0.5, 0.426], ["N", 0.6667, 0.8333, 0.426], ["N", 0.5, 0.0, 0.426], ["N", 0.6667, 0.3333, 0.426], ["N", 0.8333, 0.6667, 0.426], ["N", 0.8333, 0.1667, 0.426], ["Ga", 0.0, 0.5, 0.3835], ["Ga", 0.1667, 0.8333, 0.3835], ["Ga", 0.0, 0.0, 0.3835], ["Ga", 0.1667, 0.3333, 0.3835], ["Ga", 0.3333, 0.6667, 0.3835], ["Ga", 0.3333, 0.1667, 0.3835], ["Ga", 0.5, 0.5, 0.3835], ["Ga", 0.6667, 0.8333, 0.3835], ["Ga", 0.5, 0.0, 0.3835], ["Ga", 0.6667, 0.3333, 0.3835], ["Ga", 0.8333, 0.6667, 0.3835], ["Ga", 0.8333, 0.1667, 0.3835], ["N", 0.1667, 0.6667, 0.3696], ["N", 0.3333, 1.0, 0.3696], ["N", 0.1667, 0.1667, 0.3696], ["N", 0.3333, 0.5, 0.3696], ["N", 0.5, 0.8333, 0.3696], ["N", 0.5, 0.3333, 0.3696], ["N", 0.6667, 0.6667, 0.3696], ["N", 0.8333, 1.0, 0.3696], ["N", 0.6667, 0.1667, 0.3696], ["N", 0.8333, 0.5, 0.3696], ["N", 0.0, 0.8333, 0.3696], ["N", 1.0, 0.3333, 0.3696], ["H", 0.3333, 1.0, 0.3475], ["H", 0.1667, 0.1667, 0.3475], ["H", 0.3333, 0.5, 0.3475], ["H", 0.5, 0.8333, 0.3475], ["H", 0.6667, 0.6667, 0.3475], ["H", 0.6667, 0.1667, 0.3475], ["H", 0.8333, 0.5, 0.3475], ["H", 0.0, 0.8333, 0.3475], ["H", 1.0, 0.3333, 0.3475], ["Ga", 0.0038, 0.5074, 0.0012], ["Ga", 0.1712, 0.8372, 0.9986], ["Ga", 0.0057, 0.0063, 0.9989], ["Ga", 0.1689, 0.3413, 0.9996], ["Ga", 0.339, 0.6742, 0.9997], ["Ga", 0.3395, 0.174, 0.003], ["Ga", 0.505, 0.5019, 0.0011], ["Ga", 0.6661, 0.8371, 0.9992], ["Ga", 0.5008, 0.0033, 1.0], ["Ga", 0.6765, 0.3394, 0.0014], ["Ga", 0.8355, 0.6734, 0.999], ["Ga", 0.8404, 0.1712, 0.9972], ["N", 0.1728, 0.6742, 0.0136], ["N", 0.3343, 0.0039, 0.0143], ["N", 0.1698, 0.174, 0.0136], ["N", 0.338, 0.5048, 0.0136], ["N", 0.5032, 0.8382, 0.0147], ["N", 0.506, 0.3379, 0.0153], ["N", 0.6668, 0.6708, 0.0139], ["N", 0.8377, 0.0035, 0.012], ["N", 0.6734, 0.168, 0.0129], ["N", 0.8387, 0.5101, 0.0145], ["N", 0.0059, 0.8401, 0.0129], ["N", 0.001, 0.3366, 0.014], ["Ga", 0.168, 0.6682, 0.0561], ["Ga", 0.3332, 0.9995, 0.0564], ["Ga", 0.1665, 0.1676, 0.0562], ["Ga", 0.3339, 0.5007, 0.0561], ["Ga", 0.5005, 0.8337, 0.0564], ["Ga", 0.501, 0.3342, 0.0571], ["Ga", 0.6669, 0.6675, 0.0561], ["Ga", 0.8339, 0.0007, 0.0554], ["Ga", 0.668, 0.1662, 0.0557], ["Ga", 0.8342, 0.5019, 0.0565], ["Ga", 0.0011, 0.8343, 0.0556], ["Ga", 0.9996, 0.3331, 0.0561], ["N", 0.0, 0.5, 0.0703], ["N", 0.1667, 0.8333, 0.0703], ["N", 0.0, 0.0, 0.0703], ["N", 0.1667, 0.3333, 0.0703], ["N", 0.3333, 0.6667, 0.0703], ["N", 0.3333, 0.1667, 0.0703], ["N", 0.5, 0.5, 0.0703], ["N", 0.6667, 0.8333, 0.0703], ["N", 0.5, 0.0, 0.0703], ["N", 0.6667, 0.3333, 0.0703], ["N", 0.8333, 0.6667, 0.0703], ["N", 0.8333, 0.1667, 0.0703], ["Ga", 0.0, 0.5, 0.1127], ["Ga", 0.1667, 0.8333, 0.1127], ["Ga", 0.0, 0.0, 0.1127], ["Ga", 0.1667, 0.3333, 0.1127], ["Ga", 0.3333, 0.6667, 0.1127], ["Ga", 0.3333, 0.1667, 0.1127], ["Ga", 0.5, 0.5, 0.1127], ["Ga", 0.6667, 0.8333, 0.1127], ["Ga", 0.5, 0.0, 0.1127], ["Ga", 0.6667, 0.3333, 0.1127], ["Ga", 0.8333, 0.6667, 0.1127], ["Ga", 0.8333, 0.1667, 0.1127], ["N", 0.1667, 0.6667, 0.1266], ["N", 0.3333, 1.0, 0.1266], ["N", 0.1667, 0.1667, 0.1266], ["N", 0.3333, 0.5, 0.1266], ["N", 0.5, 0.8333, 0.1266], ["N", 0.5, 0.3333, 0.1266], ["N", 0.6667, 0.6667, 0.1266], ["N", 0.8333, 1.0, 0.1266], ["N", 0.6667, 0.1667, 0.1266], ["N", 0.8333, 0.5, 0.1266], ["N", 0.0, 0.8333, 0.1266], ["N", 1.0, 0.3333, 0.1266], ["Ga", 0.1667, 0.6667, 0.1691], ["Ga", 0.3333, 1.0, 0.1691], ["Ga", 0.1667, 0.1667, 0.1691], ["Ga", 0.3333, 0.5, 0.1691], ["Ga", 0.5, 0.8333, 0.1691], ["Ga", 0.5, 0.3333, 0.1691], ["Ga", 0.6667, 0.6667, 0.1691], ["Ga", 0.8333, 1.0, 0.1691], ["Ga", 0.6667, 0.1667, 0.1691], ["Ga", 0.8333, 0.5, 0.1691], ["Ga", 0.0, 0.8333, 0.1691], ["Ga", 1.0, 0.3333, 0.1691], ["N", 0.0, 0.5, 0.183], ["N", 0.1667, 0.8333, 0.183], ["N", 0.0, 0.0, 0.183], ["N", 0.1667, 0.3333, 0.183], ["N", 0.3333, 0.6667, 0.183], ["N", 0.3333, 0.1667, 0.183], ["N", 0.5, 0.5, 0.183], ["N", 0.6667, 0.8333, 0.183], ["N", 0.5, 0.0, 0.183], ["N", 0.6667, 0.3333, 0.183], ["N", 0.8333, 0.6667, 0.183], ["N", 0.8333, 0.1667, 0.183], ["Ga", 0.0, 0.5, 0.2255], ["Ga", 0.1667, 0.8333, 0.2255], ["Ga", 0.0, 0.0, 0.2255], ["Ga", 0.1667, 0.3333, 0.2255], ["Ga", 0.3333, 0.6667, 0.2255], ["Ga", 0.3333, 0.1667, 0.2255], ["Ga", 0.5, 0.5, 0.2255], ["Ga", 0.6667, 0.8333, 0.2255], ["Ga", 0.5, 0.0, 0.2255], ["Ga", 0.6667, 0.3333, 0.2255], ["Ga", 0.8333, 0.6667, 0.2255], ["Ga", 0.8333, 0.1667, 0.2255], ["N", 0.1667, 0.6667, 0.2394], ["N", 0.3333, 1.0, 0.2394], ["N", 0.1667, 0.1667, 0.2394], ["N", 0.3333, 0.5, 0.2394], ["N", 0.5, 0.8333, 0.2394], ["N", 0.5, 0.3333, 0.2394], ["N", 0.6667, 0.6667, 0.2394], ["N", 0.8333, 1.0, 0.2394], ["N", 0.6667, 0.1667, 0.2394], ["N", 0.8333, 0.5, 0.2394], ["N", 0.0, 0.8333, 0.2394], ["N", 1.0, 0.3333, 0.2394], ["H", 0.3333, 1.0, 0.2615], ["H", 0.1667, 0.1667, 0.2615], ["H", 0.3333, 0.5, 0.2615], ["H", 0.5, 0.8333, 0.2615], ["H", 0.6667, 0.6667, 0.2615], ["H", 0.6667, 0.1667, 0.2615], ["H", 0.8333, 0.5, 0.2615], ["H", 0.0, 0.8333, 0.2615], ["H", 1.0, 0.3333, 0.2615], ["O", 0.3273, 0.6233, 0.6494], ["O", 0.9307, 0.0483, 0.7821], ["O", 0.1746, 0.6718, 0.8558], ["O", 0.1456, 0.4916, 0.8044], ["O", 0.8222, 0.7124, 0.9615], ["Al", 0.6347, 0.1427, 0.6629], ["O", 0.1761, 0.7927, 0.7506], ["O", 0.4851, 0.9983, 0.6445], ["O", 0.6275, 0.0376, 0.693], ["O", 0.3254, 0.8057, 0.9012], ["O", 0.8441, 0.3829, 0.9106], ["Al", 0.5559, 0.7201, 0.8321], ["O", 0.3488, 0.1619, 0.647], ["O", 0.0261, 0.6868, 0.9084], ["Al", 0.939, 0.081, 0.9328], ["O", 0.5702, 0.7768, 0.7043], ["Hf", 0.6435, 0.0407, 0.7911], ["Al", 0.5209, 0.4512, 0.7964], ["Al", 0.6767, 0.2232, 0.9036], ["O", 0.6364, 0.6583, 0.8541], ["Al", 0.9274, 0.5812, 0.6736], ["O", 0.487, 0.3763, 0.6988], ["O", 0.8637, 0.7786, 0.8128], ["O", 0.8857, 0.1831, 0.9563], ["O", 0.5291, 0.2492, 0.9141], ["O", 0.6146, 0.2476, 0.7374], ["O", 0.1474, 0.1496, 0.697], ["O", 0.8812, 0.6764, 0.6476], ["Al", 0.1786, 0.3214, 0.8867], ["Hf", 0.5271, 0.5947, 0.6823], ["O", 0.3541, 0.0779, 0.8525], ["O", 0.6384, 0.7926, 0.6504], ["Hf", 0.3553, 0.8771, 0.8484], ["Al", 0.2562, 0.9025, 0.7787], ["O", 0.1903, 0.1858, 0.8654], ["O", 0.3592, 0.6767, 0.9598], ["Hf", 0.3554, 0.5172, 0.9383], ["O", 0.3239, 0.3429, 0.9094], ["O", 0.1753, 0.3026, 0.7512], ["Al", 0.4988, 0.3033, 0.6646], ["O", 0.8143, 0.5578, 0.8629], ["O", 0.1809, 0.9863, 0.7978], ["O", 0.5238, 0.0202, 0.827], ["Hf", 0.0055, 0.3795, 0.9351], ["Hf", 0.719, 0.7388, 0.931], ["O", 0.4945, 0.4712, 0.9592], ["O", 0.4696, 0.9716, 0.9615], ["O", 0.5102, 0.6822, 0.9151], ["O", 0.7053, 0.5639, 0.9088], ["Hf", 0.2942, 0.2799, 0.723], ["Al", 0.7004, 0.8779, 0.7315], ["Al", 0.3464, 0.0051, 0.6646], ["Al", 0.6406, 0.5271, 0.8724], ["Al", 0.4825, 0.2169, 0.767], ["O", 0.4329, 0.7457, 0.8531], ["Hf", 0.0261, 0.2506, 0.7799], ["O", 0.4938, 0.1537, 0.6853], ["O", 0.8317, 0.2126, 0.7983], ["O", 0.6546, 0.3059, 0.6475], ["Al", 0.8144, 0.8683, 0.7898], ["O", 0.5199, 0.4087, 0.7594], ["O", 0.6532, 0.847, 0.9591], ["Al", 0.1631, 0.7642, 0.7143], ["O", 0.3446, 0.1457, 0.7405], ["O", 0.9488, 0.5679, 0.8121], ["Al", 0.0144, 0.8441, 0.6618], ["O", 0.3263, 0.4764, 0.6985], ["O", 0.0493, 0.0469, 0.9576], ["O", 0.7392, 0.7917, 0.757], ["Al", 0.2621, 0.4543, 0.8221], ["Al", 0.6694, 0.9147, 0.6783], ["Al", 0.1825, 0.8192, 0.9196], ["O", 0.412, 0.2598, 0.8041], ["O", 0.6344, 0.9836, 0.7486], ["Al", 0.1252, 0.6258, 0.8191], ["O", 0.5044, 0.3536, 0.8623], ["Hf", 0.1773, 0.4858, 0.6746], ["O", 0.2482, 0.4621, 0.8599], ["O", 0.2288, 0.0056, 0.9113], ["O", 0.632, 0.0509, 0.9112], ["Hf", 0.4986, 0.0482, 0.7235], ["O", 0.1749, 0.3773, 0.9599], ["O", 0.1715, 0.2756, 0.8114], ["O", 0.1204, 0.3087, 0.649], ["O", 0.4407, 0.0212, 0.7702], ["O", 0.1955, 0.5013, 0.9091], ["O", 0.6559, 0.8685, 0.8082], ["Hf", 0.9861, 0.1402, 0.6785], ["O", 0.6789, 0.2393, 0.8655], ["Hf", 0.8312, 0.4036, 0.7851], ["O", 0.9837, 0.9795, 0.6498], ["Hf", 0.6757, 0.4617, 0.7259], ["O", 0.1174, 0.5836, 0.7066], ["Al", 0.5176, 0.3214, 0.9484], ["O", 0.0083, 0.5106, 0.9621], ["O", 0.7863, 0.1215, 0.6498], ["Al", 0.1973, 0.0334, 0.948], ["O", 0.9511, 0.3716, 0.7552], ["O", 0.0223, 0.7506, 0.6924], ["O", 0.1752, 0.8673, 0.9578], ["O", 0.6965, 0.617, 0.7009], ["O", 0.016, 0.5176, 0.651], ["Al", 0.276, 0.6254, 0.879], ["Al", 0.9642, 0.424, 0.7191], ["O", 0.6287, 0.2409, 0.7929], ["Hf", 0.514, 0.8761, 0.9324], ["O", 0.6675, 0.3412, 0.9628], ["Al", 0.864, 0.5527, 0.9002], ["O", 0.8253, 0.9786, 0.7006], ["O", 0.3172, 0.9059, 0.6986], ["O", 0.1798, 0.8843, 0.6466], ["O", 0.6739, 0.4703, 0.8133], ["O", 0.8345, 0.4517, 0.7006], ["O", 0.4434, 0.548, 0.8107], ["O", 0.8153, 0.5224, 0.7568], ["O", 0.8447, 0.9213, 0.9153], ["O", 0.3482, 0.1817, 0.9615], ["Al", 0.8294, 0.6228, 0.827], ["O", 0.9989, 0.3127, 0.6973], ["Hf", 0.3543, 0.1955, 0.8899], ["Hf", 0.5616, 0.2351, 0.8357], ["Hf", 0.2261, 0.1356, 0.8237], ["O", 0.5142, 0.4661, 0.6474], ["O", 0.2597, 0.8007, 0.8094], ["O", 0.0253, 0.2248, 0.908]]}, "structure_after_r2scan": {"lattice_angstrom": [[9.567, 5.524, 0.0], [-9.567, 5.524, 0.0], [0.0, 0.0, 46.075]], "sites_fractional": [["Ga", 0.0001, 0.5003, 0.6107], ["Ga", 0.1693, 0.8367, 0.6074], ["Ga", 0.9969, 0.9972, 0.6089], ["Ga", 0.1619, 0.3292, 0.6094], ["Ga", 0.3339, 0.6624, 0.6103], ["Ga", 0.3318, 0.1641, 0.6075], ["Ga", 0.4998, 0.4944, 0.6086], ["Ga", 0.6626, 0.8263, 0.6112], ["Ga", 0.4962, 0.9954, 0.6054], ["Ga", 0.6655, 0.3296, 0.6074], ["Ga", 0.8338, 0.6632, 0.6085], ["Ga", 0.8271, 0.16, 0.61], ["N", 0.1678, 0.6667, 0.5961], ["N", 0.332, 0.9995, 0.5928], ["N", 0.1633, 0.1638, 0.5954], ["N", 0.3315, 0.4942, 0.5955], ["N", 0.4988, 0.8275, 0.5952], ["N", 0.4996, 0.3299, 0.5939], ["N", 0.6669, 0.6638, 0.5958], ["N", 0.8291, 0.9946, 0.596], ["N", 0.6661, 0.1635, 0.594], ["N", 0.8337, 0.4972, 0.5953], ["N", 0.999, 0.8323, 0.5947], ["N", 0.9945, 0.3305, 0.5961], ["Ga", 0.1671, 0.6665, 0.5532], ["Ga", 0.333, 0.0002, 0.5514], ["Ga", 0.1661, 0.1665, 0.5528], ["Ga", 0.333, 0.4991, 0.5531], ["Ga", 0.4999, 0.8316, 0.5528], ["Ga", 0.5001, 0.3331, 0.5521], ["Ga", 0.6669, 0.6667, 0.5531], ["Ga", 0.8323, 0.9991, 0.5532], ["Ga", 0.6674, 0.1667, 0.5522], ["Ga", 0.8339, 0.4998, 0.5528], ["Ga", 0.9999, 0.8335, 0.5525], ["Ga", 0.9988, 0.333, 0.5533], ["N", 0.0, 0.5, 0.5387], ["N", 0.1667, 0.8333, 0.5387], ["N", 0.0, 0.0, 0.5387], ["N", 0.1667, 0.3333, 0.5387], ["N", 0.3333, 0.6667, 0.5387], ["N", 0.3333, 0.1667, 0.5387], ["N", 0.5, 0.5, 0.5387], ["N", 0.6667, 0.8333, 0.5387], ["N", 0.5, 0.0, 0.5387], ["N", 0.6667, 0.3333, 0.5387], ["N", 0.8333, 0.6667, 0.5387], ["N", 0.8333, 0.1667, 0.5387], ["Ga", 0.0, 0.5, 0.4962], ["Ga", 0.1667, 0.8333, 0.4962], ["Ga", 0.0, 0.0, 0.4962], ["Ga", 0.1667, 0.3333, 0.4962], ["Ga", 0.3333, 0.6667, 0.4962], ["Ga", 0.3333, 0.1667, 0.4962], ["Ga", 0.5, 0.5, 0.4962], ["Ga", 0.6667, 0.8333, 0.4962], ["Ga", 0.5, 0.0, 0.4962], ["Ga", 0.6667, 0.3333, 0.4962], ["Ga", 0.8333, 0.6667, 0.4962], ["Ga", 0.8333, 0.1667, 0.4962], ["N", 0.1667, 0.6667, 0.4823], ["N", 0.3333, 1.0, 0.4823], ["N", 0.1667, 0.1667, 0.4823], ["N", 0.3333, 0.5, 0.4823], ["N", 0.5, 0.8333, 0.4823], ["N", 0.5, 0.3333, 0.4823], ["N", 0.6667, 0.6667, 0.4823], ["N", 0.8333, 1.0, 0.4823], ["N", 0.6667, 0.1667, 0.4823], ["N", 0.8333, 0.5, 0.4823], ["N", 0.0, 0.8333, 0.4823], ["N", 1.0, 0.3333, 0.4823], ["Ga", 0.1667, 0.6667, 0.4399], ["Ga", 0.3333, 1.0, 0.4399], ["Ga", 0.1667, 0.1667, 0.4399], ["Ga", 0.3333, 0.5, 0.4399], ["Ga", 0.5, 0.8333, 0.4399], ["Ga", 0.5, 0.3333, 0.4399], ["Ga", 0.6667, 0.6667, 0.4399], ["Ga", 0.8333, 1.0, 0.4399], ["Ga", 0.6667, 0.1667, 0.4399], ["Ga", 0.8333, 0.5, 0.4399], ["Ga", 0.0, 0.8333, 0.4399], ["Ga", 1.0, 0.3333, 0.4399], ["N", 0.0, 0.5, 0.426], ["N", 0.1667, 0.8333, 0.426], ["N", 0.0, 0.0, 0.426], ["N", 0.1667, 0.3333, 0.426], ["N", 0.3333, 0.6667, 0.426], ["N", 0.3333, 0.1667, 0.426], ["N", 0.5, 0.5, 0.426], ["N", 0.6667, 0.8333, 0.426], ["N", 0.5, 0.0, 0.426], ["N", 0.6667, 0.3333, 0.426], ["N", 0.8333, 0.6667, 0.426], ["N", 0.8333, 0.1667, 0.426], ["Ga", 0.0, 0.5, 0.3835], ["Ga", 0.1667, 0.8333, 0.3835], ["Ga", 0.0, 0.0, 0.3835], ["Ga", 0.1667, 0.3333, 0.3835], ["Ga", 0.3333, 0.6667, 0.3835], ["Ga", 0.3333, 0.1667, 0.3835], ["Ga", 0.5, 0.5, 0.3835], ["Ga", 0.6667, 0.8333, 0.3835], ["Ga", 0.5, 0.0, 0.3835], ["Ga", 0.6667, 0.3333, 0.3835], ["Ga", 0.8333, 0.6667, 0.3835], ["Ga", 0.8333, 0.1667, 0.3835], ["N", 0.1667, 0.6667, 0.3696], ["N", 0.3333, 1.0, 0.3696], ["N", 0.1667, 0.1667, 0.3696], ["N", 0.3333, 0.5, 0.3696], ["N", 0.5, 0.8333, 0.3696], ["N", 0.5, 0.3333, 0.3696], ["N", 0.6667, 0.6667, 0.3696], ["N", 0.8333, 1.0, 0.3696], ["N", 0.6667, 0.1667, 0.3696], ["N", 0.8333, 0.5, 0.3696], ["N", 0.0, 0.8333, 0.3696], ["N", 1.0, 0.3333, 0.3696], ["H", 0.3333, 1.0, 0.3475], ["H", 0.1667, 0.1667, 0.3475], ["H", 0.3333, 0.5, 0.3475], ["H", 0.5, 0.8333, 0.3475], ["H", 0.6667, 0.6667, 0.3475], ["H", 0.6667, 0.1667, 0.3475], ["H", 0.8333, 0.5, 0.3475], ["H", 0.0, 0.8333, 0.3475], ["H", 1.0, 0.3333, 0.3475], ["Ga", 0.9998, 0.5043, 0.0012], ["Ga", 0.1679, 0.8347, 0.9986], ["Ga", 0.002, 0.0039, 0.999], ["Ga", 0.1651, 0.3388, 0.9997], ["Ga", 0.3358, 0.6715, 0.9998], ["Ga", 0.3356, 0.1711, 0.003], ["Ga", 0.5007, 0.4987, 0.0009], ["Ga", 0.6623, 0.8339, 0.9993], ["Ga", 0.4976, 0.0006, 0.0003], ["Ga", 0.672, 0.3366, 0.0009], ["Ga", 0.8317, 0.6711, 0.9988], ["Ga", 0.8369, 0.1684, 0.9974], ["N", 0.1694, 0.6716, 0.0135], ["N", 0.3311, 0.0014, 0.0144], ["N", 0.1664, 0.1716, 0.0137], ["N", 0.3347, 0.5023, 0.0137], ["N", 0.5003, 0.8356, 0.0148], ["N", 0.5023, 0.3354, 0.0152], ["N", 0.6633, 0.6681, 0.0138], ["N", 0.8342, 0.0007, 0.0121], ["N", 0.6704, 0.1661, 0.0129], ["N", 0.8346, 0.5072, 0.0143], ["N", 0.0024, 0.8377, 0.0128], ["N", 0.9977, 0.3341, 0.0141], ["Ga", 0.1675, 0.668, 0.056], ["Ga", 0.3328, 0.9993, 0.0565], ["Ga", 0.1661, 0.1675, 0.0562], ["Ga", 0.3336, 0.5004, 0.0561], ["Ga", 0.5002, 0.8334, 0.0564], ["Ga", 0.5007, 0.3341, 0.057], ["Ga", 0.6663, 0.6671, 0.056], ["Ga", 0.8334, 0.0004, 0.0554], ["Ga", 0.6677, 0.1662, 0.0556], ["Ga", 0.8335, 0.5016, 0.0563], ["Ga", 0.0005, 0.8339, 0.0556], ["Ga", 0.9992, 0.3328, 0.0561], ["N", 0.0, 0.5, 0.0703], ["N", 0.1667, 0.8333, 0.0703], ["N", 0.0, 0.0, 0.0703], ["N", 0.1667, 0.3333, 0.0703], ["N", 0.3333, 0.6667, 0.0703], ["N", 0.3333, 0.1667, 0.0703], ["N", 0.5, 0.5, 0.0703], ["N", 0.6667, 0.8333, 0.0703], ["N", 0.5, 0.0, 0.0703], ["N", 0.6667, 0.3333, 0.0703], ["N", 0.8333, 0.6667, 0.0703], ["N", 0.8333, 0.1667, 0.0703], ["Ga", 0.0, 0.5, 0.1127], ["Ga", 0.1667, 0.8333, 0.1127], ["Ga", 0.0, 0.0, 0.1127], ["Ga", 0.1667, 0.3333, 0.1127], ["Ga", 0.3333, 0.6667, 0.1127], ["Ga", 0.3333, 0.1667, 0.1127], ["Ga", 0.5, 0.5, 0.1127], ["Ga", 0.6667, 0.8333, 0.1127], ["Ga", 0.5, 0.0, 0.1127], ["Ga", 0.6667, 0.3333, 0.1127], ["Ga", 0.8333, 0.6667, 0.1127], ["Ga", 0.8333, 0.1667, 0.1127], ["N", 0.1667, 0.6667, 0.1266], ["N", 0.3333, 1.0, 0.1266], ["N", 0.1667, 0.1667, 0.1266], ["N", 0.3333, 0.5, 0.1266], ["N", 0.5, 0.8333, 0.1266], ["N", 0.5, 0.3333, 0.1266], ["N", 0.6667, 0.6667, 0.1266], ["N", 0.8333, 1.0, 0.1266], ["N", 0.6667, 0.1667, 0.1266], ["N", 0.8333, 0.5, 0.1266], ["N", 0.0, 0.8333, 0.1266], ["N", 1.0, 0.3333, 0.1266], ["Ga", 0.1667, 0.6667, 0.1691], ["Ga", 0.3333, 1.0, 0.1691], ["Ga", 0.1667, 0.1667, 0.1691], ["Ga", 0.3333, 0.5, 0.1691], ["Ga", 0.5, 0.8333, 0.1691], ["Ga", 0.5, 0.3333, 0.1691], ["Ga", 0.6667, 0.6667, 0.1691], ["Ga", 0.8333, 1.0, 0.1691], ["Ga", 0.6667, 0.1667, 0.1691], ["Ga", 0.8333, 0.5, 0.1691], ["Ga", 0.0, 0.8333, 0.1691], ["Ga", 1.0, 0.3333, 0.1691], ["N", 0.0, 0.5, 0.183], ["N", 0.1667, 0.8333, 0.183], ["N", 0.0, 0.0, 0.183], ["N", 0.1667, 0.3333, 0.183], ["N", 0.3333, 0.6667, 0.183], ["N", 0.3333, 0.1667, 0.183], ["N", 0.5, 0.5, 0.183], ["N", 0.6667, 0.8333, 0.183], ["N", 0.5, 0.0, 0.183], ["N", 0.6667, 0.3333, 0.183], ["N", 0.8333, 0.6667, 0.183], ["N", 0.8333, 0.1667, 0.183], ["Ga", 0.0, 0.5, 0.2255], ["Ga", 0.1667, 0.8333, 0.2255], ["Ga", 0.0, 0.0, 0.2255], ["Ga", 0.1667, 0.3333, 0.2255], ["Ga", 0.3333, 0.6667, 0.2255], ["Ga", 0.3333, 0.1667, 0.2255], ["Ga", 0.5, 0.5, 0.2255], ["Ga", 0.6667, 0.8333, 0.2255], ["Ga", 0.5, 0.0, 0.2255], ["Ga", 0.6667, 0.3333, 0.2255], ["Ga", 0.8333, 0.6667, 0.2255], ["Ga", 0.8333, 0.1667, 0.2255], ["N", 0.1667, 0.6667, 0.2394], ["N", 0.3333, 1.0, 0.2394], ["N", 0.1667, 0.1667, 0.2394], ["N", 0.3333, 0.5, 0.2394], ["N", 0.5, 0.8333, 0.2394], ["N", 0.5, 0.3333, 0.2394], ["N", 0.6667, 0.6667, 0.2394], ["N", 0.8333, 1.0, 0.2394], ["N", 0.6667, 0.1667, 0.2394], ["N", 0.8333, 0.5, 0.2394], ["N", 0.0, 0.8333, 0.2394], ["N", 1.0, 0.3333, 0.2394], ["H", 0.3333, 1.0, 0.2615], ["H", 0.1667, 0.1667, 0.2615], ["H", 0.3333, 0.5, 0.2615], ["H", 0.5, 0.8333, 0.2615], ["H", 0.6667, 0.6667, 0.2615], ["H", 0.6667, 0.1667, 0.2615], ["H", 0.8333, 0.5, 0.2615], ["H", 0.0, 0.8333, 0.2615], ["H", 1.0, 0.3333, 0.2615], ["O", 0.3292, 0.6301, 0.6495], ["O", 0.9871, 0.0744, 0.7985], ["O", 0.1647, 0.6691, 0.8558], ["O", 0.1404, 0.4895, 0.8056], ["O", 0.8132, 0.7062, 0.9613], ["Al", 0.6352, 0.1477, 0.6633], ["O", 0.1733, 0.7885, 0.7503], ["O", 0.485, 0.0054, 0.6447], ["O", 0.6255, 0.0409, 0.6932], ["O", 0.3135, 0.7965, 0.9022], ["O", 0.8312, 0.3739, 0.9104], ["Al", 0.5614, 0.7305, 0.8338], ["O", 0.35, 0.1676, 0.6472], ["O", 0.0137, 0.6776, 0.9091], ["Al", 0.9322, 0.0765, 0.9328], ["O", 0.5824, 0.7857, 0.7059], ["Hf", 0.6356, 0.0396, 0.791], ["Al", 0.5078, 0.4461, 0.7973], ["Al", 0.662, 0.216, 0.9032], ["O", 0.6293, 0.6606, 0.857], ["Al", 0.9271, 0.5833, 0.6739], ["O", 0.487, 0.382, 0.6989], ["O", 0.8641, 0.7801, 0.8158], ["O", 0.8785, 0.1775, 0.9564], ["O", 0.5126, 0.2399, 0.9134], ["O", 0.6162, 0.2527, 0.7394], ["O", 0.1542, 0.1569, 0.6967], ["O", 0.8812, 0.6786, 0.6478], ["Al", 0.1688, 0.3195, 0.8862], ["Hf", 0.5313, 0.6024, 0.6832], ["O", 0.3387, 0.0664, 0.853], ["O", 0.6398, 0.7973, 0.6512], ["Hf", 0.343, 0.8742, 0.8472], ["Al", 0.2542, 0.8975, 0.7783], ["O", 0.1784, 0.1862, 0.8633], ["O", 0.3516, 0.67, 0.9601], ["Hf", 0.3448, 0.5099, 0.938], ["O", 0.3102, 0.3355, 0.909], ["O", 0.1589, 0.293, 0.7505], ["Al", 0.4996, 0.3095, 0.6649], ["O", 0.8031, 0.5515, 0.8633], ["O", 0.187, 0.9848, 0.7971], ["O", 0.5126, 0.0144, 0.8264], ["Hf", 0.9944, 0.3729, 0.9348], ["Hf", 0.7109, 0.7336, 0.9308], ["O", 0.4838, 0.4642, 0.9591], ["O", 0.4637, 0.965, 0.9621], ["O", 0.5006, 0.6763, 0.9153], ["O", 0.6927, 0.5533, 0.9094], ["Hf", 0.2951, 0.2861, 0.7239], ["Al", 0.7142, 0.898, 0.7322], ["Al", 0.3469, 0.0119, 0.665], ["Al", 0.6294, 0.5215, 0.8727], ["Al", 0.4736, 0.2163, 0.7683], ["O", 0.4271, 0.7479, 0.8529], ["Hf", 0.0408, 0.2765, 0.7829], ["O", 0.4964, 0.1615, 0.6857], ["O", 0.8296, 0.2045, 0.794], ["O", 0.6561, 0.3115, 0.6478], ["Al", 0.8392, 0.8953, 0.7952], ["O", 0.5102, 0.4092, 0.7597], ["O", 0.6447, 0.8395, 0.9592], ["Al", 0.1635, 0.7686, 0.714], ["O", 0.3451, 0.1497, 0.7398], ["O", 0.9369, 0.5588, 0.8126], ["Al", 0.0145, 0.8467, 0.6618], ["O", 0.3291, 0.4855, 0.6994], ["O", 0.0422, 0.0423, 0.9578], ["O", 0.7895, 0.8578, 0.7594], ["Al", 0.2741, 0.475, 0.8235], ["Al", 0.6736, 0.9223, 0.6786], ["Al", 0.1703, 0.8121, 0.9196], ["O", 0.4008, 0.253, 0.8038], ["O", 0.6295, 0.9875, 0.7483], ["Al", 0.1137, 0.6218, 0.8193], ["O", 0.4919, 0.3497, 0.8623], ["Hf", 0.1808, 0.492, 0.6746], ["O", 0.2456, 0.4671, 0.8608], ["O", 0.2153, 0.9983, 0.911], ["O", 0.6206, 0.045, 0.9114], ["Hf", 0.4981, 0.0546, 0.7239], ["O", 0.1665, 0.3726, 0.9601], ["O", 0.204, 0.3082, 0.8091], ["O", 0.1243, 0.3147, 0.649], ["O", 0.4361, 0.0203, 0.7699], ["O", 0.1833, 0.4962, 0.9093], ["O", 0.6674, 0.8821, 0.8104], ["Hf", 0.9931, 0.1484, 0.6786], ["O", 0.6624, 0.2326, 0.8652], ["Hf", 0.8198, 0.4014, 0.7841], ["O", 0.9845, 0.9828, 0.6501], ["Hf", 0.6735, 0.4621, 0.7264], ["O", 0.1205, 0.5893, 0.7062], ["Al", 0.5066, 0.3148, 0.9476], ["O", 0.9971, 0.5019, 0.9622], ["O", 0.7857, 0.1243, 0.6501], ["Al", 0.1897, 0.0284, 0.9478], ["O", 0.9596, 0.3917, 0.7563], ["O", 0.0217, 0.7535, 0.6924], ["O", 0.1681, 0.8627, 0.9578], ["O", 0.6983, 0.6222, 0.7025], ["O", 0.0155, 0.5199, 0.6512], ["Al", 0.2671, 0.6268, 0.88], ["Al", 0.9695, 0.4308, 0.7195], ["O", 0.6226, 0.237, 0.7941], ["Hf", 0.5045, 0.8696, 0.9327], ["O", 0.6548, 0.3324, 0.9625], ["Al", 0.8516, 0.5441, 0.9004], ["O", 0.8311, 0.9918, 0.7007], ["O", 0.3164, 0.9129, 0.6988], ["O", 0.1808, 0.8891, 0.6467], ["O", 0.6626, 0.4695, 0.8137], ["O", 0.8368, 0.4565, 0.7017], ["O", 0.4514, 0.5636, 0.8111], ["O", 0.8044, 0.529, 0.7585], ["O", 0.8375, 0.9164, 0.9155], ["O", 0.3403, 0.1753, 0.9617], ["Al", 0.8206, 0.617, 0.8275], ["O", 0.0023, 0.3187, 0.6977], ["Hf", 0.3378, 0.1876, 0.8883], ["Hf", 0.5417, 0.225, 0.8356], ["Hf", 0.1837, 0.1246, 0.8202], ["O", 0.5167, 0.4728, 0.6479], ["O", 0.2519, 0.7911, 0.8085], ["O", 0.0167, 0.2193, 0.9078]]}, "definitions": "The barrier for holes is the channel's valence edge less the insulator's, and that for electrons is the insulator's conduction edge less the channel's. By our own rule, the glass's valence edge passes over one filled level for every 20 anions, which in oxides usually puts it 0.2 to 0.7 eV under the highest, and with nitrogen can put it further. Its conduction edge passes over up to as many empty levels that are spread over fewer than ten atoms.", "run_times": ["r²SCAN and HSE06 on the channel's crystal (4 atoms): 11 s on 16 vCPUs (Intel Xeon).", "melt, quench and vibrations of the glass with PET-MAD, 6 runs (108 atoms): 1,012 to 2,528 s each on 4 vCPUs (AMD EPYC, Intel Xeon).", "r²SCAN relaxation of the glass in the DFT code, 6 runs (108 atoms): 90 to 277 s each on 16 vCPUs (AMD EPYC, Intel Xeon).", "levels of the glass in the DFT code, once with HSE06 and twice with dielectric-dependent PBE0, 6 runs (108 atoms): 257 to 540 s each on 16 vCPUs (AMD EPYC, Intel Xeon).", "melt and quench of the insulator on the channel with PET-MAD, 10 runs (293 atoms): 744 to 1,775 s each on 16 vCPUs (AMD EPYC, Intel Xeon).", "r²SCAN relaxation of the stack in the DFT code, 10 runs (383 atoms): 344 to 1,208 s each on 16 vCPUs (AMD EPYC, Intel Xeon)."]}